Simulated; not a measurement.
{"molecule": "Zr(OEt)2", "what": "How diethoxozirconium ionises, takes up an electron and breaks into ions, in the gas", "formula": "C4H10O2Zr", "ligands": {"OEt": "ethoxo"}, "about": "Each species is calculated as one molecule in vacuum, in its lowest form found. Molecules are chosen to fill series, and some have never been made.", "series": ["The ions of M(OEt)2, in the gas", "The ions of ZrX2, in the gas", "The ions of ZrCl₂₋ₙ(OEt)ₙ, in the gas", "The ions of Zr(OEt)ₙ, in the gas", "Ions by the loss of OEt from M(OEt)2, in the gas", "Ions by the loss of X from ZrX2, in the gas", "Ions by the loss of OEt from Zr(OEt)ₙ, in the gas"], "method": {"program": "PySCF 2.15.1, with density fitting. Our own code converges most of its orbitals, by direct minimisation, moves the atoms, and does some of its sums in a faster order.", "structures": "Relaxed in ωB97X-D3(BJ) and def2-TZVP (def2-SVP on C and H past 12 atoms), with core potentials beyond Kr, and with diffuse s and p functions for an anion. Differences of its forces gave the harmonic vibrations. Hirshfeld's charges and spins rest on spherical, spin-restricted Hartree–Fock atoms in their ground configurations, with fractional fillings.", "search": "A neutral's shapes, conformers and spins were searched with the learned potential OrbMol-v2, and then with DFT. Each ion was relaxed in its likely spins, first in def2-SVP, from the neutral's structure, from forms that the potential proposed and, with up to 8 atoms, from stretched and bent ones. It's the lowest form that any start reached, even if its bonds changed. Other isomers weren't searched for, and may lie lower.", "energies": "Differences of single points on those structures, with all electrons and scalar relativity (X2C), in x2c-TZVPPall with diffuse s, p and d functions (on H, x2c-TZVPall with a diffuse s). Each electronic state is the lowest found in ωB97X-D3(BJ), and the other methods start from it. Open shells are unrestricted, and so is a singlet where that was found to lower it. The main method is ωB97M-V, whose VV10 term is added after convergence, and B2GP-PLYP is a double hybrid. Each species has the spin that is lowest in ωB97M-V, unless all three other functionals put another lower. PBE0, and r²SCAN more so, tend to spread a hole or an extra electron too widely, which makes such ions too stable. An anion counts only if it holds its electron, in ωB97M-V and at its own structure, since the energy of one that doesn't depends on the basis.", "CCSD(T)": "On BHandHLYP's determinant of the same state, in x2c-QZVPPall with diffuse s to f functions (on H, x2c-TZVPPall with diffuse s and p). The empty orbitals are cut to the natural ones with fillings over about 10⁻⁴, and MP2 adds the rest. The valence is correlated, with the outer core of groups 1 to 12 and the filled d shell of groups 13 and 14. It isn't extrapolated to a complete basis.", "shared_terms": "Every method's value includes the same spin–orbit shift, from two-component X2C with Boettger's screening, in a split-valence basis, with 30% exact and 70% non-collinear Slater exchange, whose spin part is scaled where a transition metal's spin would otherwise change. In tests that scaling itself lowered a state by up to 0.14 eV (2% of an ionisation energy), and which states had it isn't recorded. The shift can also miss much of a degenerate level's lowering, which matters most in small radicals of heavy metals. Adiabatic values and thresholds are for 0 K, with the same unscaled zero-point energies. Vertical ones have none. An affinity is positive where the anion lies below the neutral.", "neutrals_whose_search_was_refined_in_PBE0-D3(BJ)_in_dft": ["OEt"]}, "checks_against_measurements": ["On 24 measured vertical ionisation energies of transition metals' compounds (d⁰ and d¹⁰ halides and oxides, metallocenes and two carbonyls), ωB97M-V is off by a mean of 0.22 eV (2.3%), which passes the limit of 5% that was set beforehand, as do its trends. It had no case like this one, so this counts as unchecked.", "On 23 measured adiabatic ionisation energies of transition metals' compounds (small oxides, carbonyls, Cp compounds and three monofluorides), ωB97M-V is off by a mean of 0.22 eV (2.9%), which passes the limit of 5% that was set beforehand, as do its trends. It had no case like this one, so this counts as unchecked.", "On 36 measured adiabatic electron affinities of transition metals' compounds (mostly oxides and carbonyls, with only two halides), ωB97M-V is off by a mean of 0.20 eV (9.8%), which passes the limit of 12% that was set beforehand, as do its trends. It had no case like this one, so this counts as unchecked.", "On 14 measured vertical detachment energies (two thirds of them of metal halides' closed-shell anions), ωB97M-V is off by a mean of 0.13 eV (2.7%), but that is too few to judge. It gave no value for 1 more. Its mean signed error is -2.0%, and its largest is 0.22 eV. Its differences between related molecules are 17% off, and 5 of the 5 that are clearly not zero have the right sign. The other methods' mean errors are PBE0-D3(BJ) 11.1% on 14, r²SCAN-D4 15.0% on 14, B2GP-PLYP-D3(BJ) 5.4% on 14, CCSD(T) 1.2% on 14.", "On 16 measured thresholds of dissociative ionisation (of halomethanes, three hydrides and three carbonyls), ωB97M-V is off by a mean of 0.25 eV (2.1%), which passes the limit of 3% that was set beforehand, as do its trends. It had no case like this one, so this counts as unchecked.", "Vertical affinities and the other thresholds have no check of their own."], "check_of_the_search": "120 of these molecules, of up to 25 atoms, were drawn at random and calculated again from other starts, with twice the search. Of 63 main-group ones, 59 kept their ionisation energies and adiabatic affinity within 0.05 eV (about 0.5% of an ionisation energy), and in 1 a value changed by over 0.2 eV or only one search found the ion. Of 57 with a transition metal, 54 kept their ionisation energies and adiabatic affinity within 0.05 eV (about 0.5% of an ionisation energy), and in none a value changed by over 0.2 eV or only one search found the ion.", "check_in_a_second_code": "Psi4 1.11 repeated ωB97M-V's single points for 56 small molecules drawn at random, from its own first guess and with no search for the electronic state. Of 99 adiabatic ionisation energies and affinities, 88 agree within 0.02 eV (about 0.2% of an ionisation energy, or 1% of an affinity), and 9 differ by over 0.1 eV. In 8 of those Psi4's total energies are the higher, as they would be if it stopped in a higher state. The median difference is 0.3 meV. ", "doubts": ["Some of these results are doubtful; see the notes after them."], "ionisation": {"vertical_ionisation_energy": {"eV": {"ωB97M-V": 5.86, "PBE0-D3(BJ)": 5.76, "r²SCAN-D4": 5.72, "B2GP-PLYP-D3(BJ)": 5.76, "CCSD(T)": 5.91}, "agreement": "They agree on its sign, and span 0.19 eV (3% of ωB97M-V's).", "of_which_eV": {"spin–orbit": 0.02}}, "adiabatic_ionisation_energy": {"eV": {"ωB97M-V": 5.67, "PBE0-D3(BJ)": 5.56, "r²SCAN-D4": 5.53, "B2GP-PLYP-D3(BJ)": 5.54, "CCSD(T)": 5.71}, "agreement": "They agree on its sign, and span 0.18 eV (3% of ωB97M-V's).", "of_which_eV": {"zero-point": 0.03, "spin–orbit": 0.02}}, "the_ion's_relaxation_from_the_neutral's_structure_in_ωB97M-V_eV": -0.21, "the_orbital_that_is_emptied_in_ωB97M-V": {"percent_on": {"Zr 5s": 56, "Zr 4d": 37, "beyond the free atoms' filled and partly filled shells": 5}, "rms_radius_Å": 1.8, "note": "One of the two states is a broken-symmetry singlet, which can make this orbital too local.", "without_that_electron_it_is_a": "doublet"}}, "attachment": {"vertical_electron_affinity": {"eV": {"ωB97M-V": 0.25, "PBE0-D3(BJ)": 0.28, "r²SCAN-D4": 0.28, "B2GP-PLYP-D3(BJ)": 0.22, "CCSD(T)": 0.33}, "agreement": "They agree on its sign, and span 0.11 eV (44% of ωB97M-V's).", "of_which_eV": {"spin–orbit": -0.02}}, "adiabatic_electron_affinity": {"eV": {"ωB97M-V": 0.63, "PBE0-D3(BJ)": 0.55, "r²SCAN-D4": 0.54, "B2GP-PLYP-D3(BJ)": 0.64, "CCSD(T)": 0.68}, "agreement": "They agree on its sign, and span 0.14 eV (22% of ωB97M-V's).", "of_which_eV": {"zero-point": 0.05, "spin–orbit": -0.02}}, "anion's_vertical_detachment_energy": {"eV": {"ωB97M-V": 0.8, "PBE0-D3(BJ)": 0.58, "r²SCAN-D4": 0.54, "B2GP-PLYP-D3(BJ)": 0.69, "CCSD(T)": 0.84}, "agreement": "They agree on its sign, and span 0.30 eV (37% of ωB97M-V's).", "of_which_eV": {"spin–orbit": 0.0}}, "the_ion's_relaxation_from_the_neutral's_structure_in_ωB97M-V_eV": -0.33, "the_extra_electron's_orbital_in_the_relaxed_anion_in_ωB97M-V": {"percent_on": {"Zr 5s": 68, "Zr 4d": 24, "beyond the free atoms' filled and partly filled shells": 6}, "rms_radius_Å": 2.6, "without_that_electron_it_is_a": "triplet"}}, "breaking": {"a_threshold_is": "The least energy that an electron has to bring, for two parts at rest in their lowest forms. An ion can appear later than that, since no barrier or rate of breaking is calculated, and attachment happens only at the molecule's resonances, which aren't calculated either. A negative threshold means that the step gives out energy. To break a bond into neutrals or an ion pair, an electron usually has to excite the molecule first, which can take several eV more than the energy given. Only the breaks that are listed were calculated, and another, such as one within a ligand or the loss of H2 or HX, may need less.", "breaks": [{"parts": [{"species": "Zr(OEt)", "name": "ethoxozirconium", "spins": {"Zr(OEt)": "doublet", "Zr(OEt)⁺": "triplet", "Zr(OEt)⁻": "triplet"}, "in_ωB97M-V_eV": {"adiabatic ionisation energy": 5.95, "adiabatic electron affinity": 0.33}}, {"species": "OEt", "name": "ethoxyl radical", "spins": {"OEt": "doublet", "OEt⁺": "singlet", "OEt⁻": "singlet"}, "in_ωB97M-V_eV": {"adiabatic ionisation energy, to OEt⁺ (rearranged)": 6.28, "adiabatic electron affinity": 1.55}, "notes": ["OEt⁺ has 1 stretched or broken C–H bond (1.89 Å) and 1 new O–H contact at a bonding distance (0.98 Å).", "In the search's def2-SVP, the lowest form with the neutral's bonds is a triplet 3.9 eV higher, which may not be a minimum."]}], "thresholds": [{"bond dissociation energy at 0 K": "Zr(OEt)2 → Zr(OEt) + OEt", "eV": {"ωB97M-V": 4.83, "PBE0-D3(BJ)": 4.86, "r²SCAN-D4": 4.85, "B2GP-PLYP-D3(BJ)": 4.96, "CCSD(T)": 4.94}, "agreement": "They agree on its sign, and span 0.13 eV (3% of ωB97M-V's).", "of_which_eV": {"zero-point": -0.16, "spin–orbit": -0.01}}, {"dissociative ionisation": "e⁻ + Zr(OEt)2 → Zr(OEt)⁺ + OEt + 2 e⁻", "eV": {"ωB97M-V": 10.77, "PBE0-D3(BJ)": 10.55, "r²SCAN-D4": 10.52, "B2GP-PLYP-D3(BJ)": 10.78, "CCSD(T)": 11.0}, "agreement": "They agree on its sign, and span 0.48 eV (4% of ωB97M-V's).", "of_which_eV": {"zero-point": -0.15, "spin–orbit": 0.02}, "dissociation_energy_of_Zr(OEt)2⁺_into_these_in_ωB97M-V_eV": 5.1}, {"dissociative ionisation": "e⁻ + Zr(OEt)2 → Zr(OEt) + OEt⁺ (rearranged) + 2 e⁻", "eV": {"ωB97M-V": 11.11, "PBE0-D3(BJ)": 11.26, "r²SCAN-D4": 11.29, "B2GP-PLYP-D3(BJ)": 11.25, "CCSD(T)": 11.25}, "agreement": "They agree on its sign, and span 0.18 eV (2% of ωB97M-V's).", "of_which_eV": {"zero-point": -0.04, "spin–orbit": -0.01}, "dissociation_energy_of_Zr(OEt)2⁺_into_these_in_ωB97M-V_eV": 5.43}, {"dissociative attachment": "e⁻ + Zr(OEt)2 → Zr(OEt)⁻ + OEt", "eV": {"ωB97M-V": 4.49, "PBE0-D3(BJ)": 4.33, "r²SCAN-D4": 4.34, "B2GP-PLYP-D3(BJ)": 4.74, "CCSD(T)": 4.61}, "agreement": "They agree on its sign, and span 0.41 eV (9% of ωB97M-V's).", "of_which_eV": {"zero-point": -0.2, "spin–orbit": 0.02}, "dissociation_energy_of_Zr(OEt)2⁻_into_these_in_ωB97M-V_eV": 5.12}, {"dissociative attachment": "e⁻ + Zr(OEt)2 → Zr(OEt) + OEt⁻", "eV": {"ωB97M-V": 3.28, "PBE0-D3(BJ)": 3.4, "r²SCAN-D4": 3.35, "B2GP-PLYP-D3(BJ)": 3.35, "CCSD(T)": 3.28}, "agreement": "They agree on its sign, and span 0.12 eV (4% of ωB97M-V's).", "of_which_eV": {"zero-point": -0.16, "spin–orbit": -0.01}, "dissociation_energy_of_Zr(OEt)2⁻_into_these_in_ωB97M-V_eV": 3.91}, {"ion pair": "e⁻ + Zr(OEt)2 → Zr(OEt)⁺ + OEt⁻ + e⁻", "eV": {"ωB97M-V": 9.23, "PBE0-D3(BJ)": 9.09, "r²SCAN-D4": 9.02, "B2GP-PLYP-D3(BJ)": 9.17, "CCSD(T)": 9.34}, "agreement": "They agree on its sign, and span 0.32 eV (3% of ωB97M-V's).", "of_which_eV": {"zero-point": -0.15, "spin–orbit": 0.02}}]}], "notes": ["In ωB97M-V the lowest dissociative ionisation here is e⁻ + Zr(OEt)2 → Zr(OEt)⁺ + OEt + 2 e⁻, at 10.77 eV. It's the lowest in the other methods too.", "In ωB97M-V the lowest dissociative attachment here is e⁻ + Zr(OEt)2 → Zr(OEt) + OEt⁻, at 3.28 eV. It's the lowest in the other methods too."]}, "structures": [{"species": "Zr(OEt)2", "spin": "singlet", "⟨S²⟩_in_ωB97M-V": 0.48, "spins_relaxed": ["singlet", "triplet"], "electronic_energies_of_other_low_spins_over_this_one_eV": {"triplet": {"ωB97M-V": 0.13, "PBE0-D3(BJ)": -0.01, "r²SCAN-D4": -0.03, "B2GP-PLYP-D3(BJ)": 0.03}}, "starts_relaxed": {"by the learned potential": 78, "by DFT": 6}, "in_ωB97X-D3(BJ)": {"parts": [{"part": "Zr", "count": 1, "Hirshfeld_charge_e": 0.36, "Hirshfeld_spin": 0.0}, {"part": "OEt", "count": 2, "distances_Å": {"Zr–O": 1.903}, "Hirshfeld_charge_e": -0.18, "Hirshfeld_spin": 0.0}], "angles_degrees": {"O–Zr–O": [126]}, "zero_point_energy_eV": 3.835, "atoms_Å": "Zr 0.000 0.000 0.000; C 1.632 -0.510 -3.427; C 1.696 -1.547 -2.317; O 1.031 -1.105 -1.157; H 0.586 -0.298 -3.700; H 2.103 0.433 -3.105; H 2.158 -0.869 -4.326; H 2.746 -1.766 -2.055; H 1.235 -2.494 -2.647; C -0.946 2.567 -2.692; C -1.201 2.782 -1.209; O -0.810 1.663 -0.449; H -1.508 1.693 -3.059; H -1.259 3.449 -3.273; H 0.126 2.392 -2.881; H -2.273 2.971 -1.025; H -0.645 3.664 -0.846"}}, {"species": "Zr(OEt)2⁺", "spin": "doublet", "⟨S²⟩_in_ωB97M-V": 0.75, "starts_relaxed": {"by the learned potential": 28, "by DFT": 3}, "in_ωB97X-D3(BJ)": {"parts": [{"part": "Zr", "count": 1, "Hirshfeld_charge_e": 1.04, "Hirshfeld_spin": 0.98}, {"part": "OEt", "count": 2, "distances_Å": {"Zr–O": 1.846}, "Hirshfeld_charge_e": -0.02, "Hirshfeld_spin": 0.01}], "angles_degrees": {"O–Zr–O": [113]}, "zero_point_energy_eV": 3.86, "atoms_Å": "Zr 0.000 0.000 0.000; C 1.775 -0.433 -3.473; C 1.712 -1.463 -2.365; O 0.988 -0.960 -1.229; H 0.768 -0.170 -3.828; H 2.289 0.480 -3.134; H 2.340 -0.844 -4.323; H 2.714 -1.737 -2.004; H 1.196 -2.380 -2.688; C -0.672 2.542 -2.913; C -0.971 2.762 -1.446; O -0.621 1.606 -0.666; H -1.240 1.686 -3.309; H -0.964 3.436 -3.484; H 0.402 2.368 -3.078; H -2.041 2.947 -1.270; H -0.399 3.607 -1.034"}}, {"species": "Zr(OEt)2⁻", "spin": "doublet", "⟨S²⟩_in_ωB97M-V": 0.76, "spins_relaxed": ["doublet", "quartet"], "starts_relaxed": {"by the learned potential": 56, "by DFT": 6}, "in_ωB97X-D3(BJ)": {"parts": [{"part": "Zr", "count": 1, "Hirshfeld_charge_e": -0.19, "Hirshfeld_spin": 1.0}, {"part": "OEt", "count": 2, "distances_Å": {"Zr–O": 1.981}, "Hirshfeld_charge_e": -0.4, "Hirshfeld_spin": 0.0}], "angles_degrees": {"O–Zr–O": [179]}, "zero_point_energy_eV": 3.782, "atoms_Å": "Zr 0.000 0.000 0.000; C 2.416 -2.584 -2.180; C 1.924 -2.656 -0.734; O 1.138 -1.571 -0.399; H 1.558 -2.547 -2.872; H 3.010 -1.669 -2.334; H 3.040 -3.461 -2.433; H 2.803 -2.718 -0.056; H 1.356 -3.601 -0.592; C -2.050 3.559 -0.639; C -1.978 2.653 0.590; O -1.167 1.555 0.379; H -2.438 2.998 -1.504; H -2.707 4.429 -0.454; H -1.043 3.924 -0.901; H -3.006 2.325 0.857; H -1.607 3.244 1.455"}}], "notes_on_the_results": {"doubts": ["The methods disagree on the spin of Zr(OEt)2: the triplet is lower in r²SCAN-D4, by up to 0.03 eV. The relaxed Zr(OEt)2 is taken as the singlet in every method.", "In ωB97M-V, Zr(OEt)2 is a mixture of spins (⟨S²⟩ is 0.48, against 0.00 for a pure singlet), and no energy is corrected for that.", "In the reference determinant of B2GP-PLYP-D3(BJ), Zr(OEt) is a mixture of spins (⟨S²⟩ is 0.95, against 0.75 for a pure doublet), which makes B2GP-PLYP-D3(BJ) less sure.", "In the reference determinant of B2GP-PLYP-D3(BJ), Zr(OEt)⁻ is a mixture of spins (⟨S²⟩ is 2.30, against 2.00 for a pure triplet), which makes B2GP-PLYP-D3(BJ) less sure.", "OEt keeps 1 imaginary mode, of up to 64i cm⁻¹, which pushing the atoms that way didn't remove.", "In the reference determinant of B2GP-PLYP-D3(BJ), Zr(OEt)2⁻ at the neutral's structure is a mixture of spins (⟨S²⟩ is 1.01, against 0.75 for a pure doublet), which makes B2GP-PLYP-D3(BJ) less sure.", "In B2GP-PLYP-D3(BJ), Zr(OEt)2⁻ at the neutral's structure slid away from the electronic state that it started in."]}, "run_times": ["search over shapes, conformers and spins, with the learned potential OrbMol-v2, 2 runs (9 to 17 atoms): 26 to 88 s each on 4 vCPUs (AMD EPYC, Intel Xeon).", "ωB97X-D3(BJ) relaxations of a neutral species, with its vibrations, and its single points in four functionals and with spin–orbit coupling, and its ions at that structure, its Hartree–Fock orbitals and its dipole in small fields, in PySCF (17 atoms): 1,505 s on 8 vCPUs (AMD EPYC).", "CCSD(T) in a quadruple-zeta basis, in PySCF, 6 runs (17 atoms): 3,556 to 11,015 s each on 32 vCPUs (AMD EPYC, Intel Xeon).", "search over the ions' shapes, conformers and spins, with the learned potential OrbMol-v2, 3 runs (8 to 17 atoms): 44 to 71 s each on 4 vCPUs (AMD EPYC, Intel Xeon).", "ωB97X-D3(BJ) relaxations of a cation, with its vibrations, and its single points in four functionals and with spin–orbit coupling, in PySCF (17 atoms): 991 s on 8 vCPUs (AMD EPYC).", "ωB97X-D3(BJ) relaxations of an anion, with its vibrations, and its single points in four functionals and with spin–orbit coupling, in PySCF (17 atoms): 1,713 s on 8 vCPUs (AMD EPYC).", "ωB97X-D3(BJ) relaxations of a neutral species, with its vibrations, and its single points in four functionals and with spin–orbit coupling, and its ions at that structure, its Hartree–Fock orbitals and its dipole in small fields, in PySCF, 2 runs (8 to 9 atoms): 363 to 1,630 s each on 4 vCPUs (AMD EPYC, Intel Xeon).", "CCSD(T) in a quadruple-zeta basis, in PySCF, 6 runs (9 atoms): 342 to 1,180 s each on 8 vCPUs (AMD EPYC, Intel Xeon).", "ωB97X-D3(BJ) relaxations of a cation, with its vibrations, and its single points in four functionals and with spin–orbit coupling, in PySCF, 2 runs (8 to 9 atoms): 271 to 602 s each on 4 vCPUs (AMD EPYC, Intel Xeon).", "ωB97X-D3(BJ) relaxations of an anion, with its vibrations, and its single points in four functionals and with spin–orbit coupling, in PySCF, 2 runs (8 to 9 atoms): 289 to 1,526 s each on 4 vCPUs (AMD EPYC, Intel Xeon).", "CCSD(T) in a quadruple-zeta basis, in PySCF, 3 runs (8 atoms): 28 to 244 s each on 4 vCPUs (AMD EPYC).", "a repeat of two charges' ωB97M-V single points, for the orbital between them, in PySCF, 2 runs (17 atoms): 224 to 263 s each on 8 vCPUs (Intel Xeon)."]}